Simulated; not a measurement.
{"molecule": "CoCp(CO)(NCMe)", "what": "The cross section and rate for the ionisation of (acetonitrile)(carbonyl)(cyclopentadienyl)cobalt by electrons, with its polarisability, in the gas", "formula": "C8H8CoNO", "ligands": {"Cp": "cyclopentadienyl", "CO": "carbonyl", "NCMe": "acetonitrile"}, "about": "Each species is calculated as one molecule in vacuum, in its lowest form found. Molecules are chosen to fill series, and some have never been made.", "series": ["The ions of MCp(CO)(NCMe), in the gas", "The ions of CoCp(CO)L (L neutral), in the gas"], "method": {"structure": "The lowest form found of the neutral, a singlet, from starts that the learned potential OrbMol-v2 proposed. It was relaxed in ωB97X-D3(BJ), in PySCF.", "cross_section": "The binary-encounter-Bethe (BEB) model of Kim and Rudd (Phys. Rev. A 50, 3954), a formula with no fitted constant, on the binding and kinetic energies of Hartree–Fock orbitals from PySCF 2.15.1. Those are in def2-TZVP. The level with the largest share (54%) of the orbital that ωB97X-D3(BJ)'s ion lacks is moved to ωB97M-V's vertical ionisation energy, as is any that lies above that, and the others keep Hartree–Fock's energies, which are often too deep. The rates depend strongly on those levels, so they're rougher than the peak. It's the total over all the ions that a collision gives, but leaves out excitation followed by autoionisation. Orbitals of like energies are listed together. Atoms beyond Ne have that basis uncontracted, and SBKJC core potentials, after Huo and Kim (Chem. Phys. Lett. 319, 576). Ionisation from those cores is left out.", "on_G₀W₀'s_levels": "The same sum, on ωB97X-D3(BJ)'s orbitals in that basis, with their binding energies from PySCF's G₀W₀ (density-fitted, by analytic continuation), and with no level moved. Each estimates a band of the photoelectron spectrum, without spin–orbit coupling, though beyond about 20 eV a real band often breaks up into satellites. Levels that DFT puts deeper than 40 eV only keep DFT's energies, and are marked so. A level's make-up is Löwdin's, in the free atoms' orbitals.", "dipole_and_polarisability": "ωB97M-V without its VV10 term, in PySCF, with all electrons in x2c-TZVPPall and diffuse functions. The polarisability is the electronic part alone, from the dipole in small static fields."}, "checks_against_measurements": ["On 1 measured peak cross section of a transition metal's compound, BEB on Hartree–Fock's levels is off by 0.30 Å² (2.0%), but that is too few to judge. BEB on G₀W₀'s levels is off by 9.7%.", "The rates, and the cross sections away from the peak, aren't checked.", "On 23 measured first photoelectron bands of transition metals' compounds (mostly closed shells), G₀W₀ is off by a mean of 0.25 eV (2.6%) and at most 0.7 eV, which passes the limit of 5% that was set beforehand. Their deeper levels aren't checked.", "On 16 measured polarisabilities (of hydrides, halides, three metallocenes and OsO4), ωB97M-V is off by a mean of 0.31 Å³ (3.6%), which passes the limit of 6% that was set beforehand, as do its trends. It had no case like this one, so this counts as unchecked."], "doubts": ["Some of these results are doubtful; see the notes after them."], "vertical_ionisation_energy_eV": {"ωB97M-V": 5.73, "PBE0-D3(BJ)": 5.78, "r²SCAN-D4": 5.97, "B2GP-PLYP-D3(BJ)": 6.7}, "Hartree–Fock_orbitals_[binding_eV,kinetic_eV,electrons]": [[7.0, 68.4, 2, "moved to the ionisation energy"], [8.4, 37.7, 2], [9.9, 178.2, 2], [10.0, 143.6, 2], [11.2, 162.6, 2], [12.1, 149.5, 2], [13.6, 38.7, 2], [13.6, 44.6, 4], [14.2, 34.2, 2], [14.2, 44.9, 2], [14.4, 59.6, 2], [14.8, 45.4, 2], [16.4, 56.3, 6], [17.8, 27.1, 4], [18.3, 47.6, 2], [18.7, 31.5, 2], [19.4, 36.5, 4], [20.1, 48.3, 2], [21.1, 65.3, 2], [25.4, 41.5, 4], [29.0, 38.2, 2], [31.2, 38.5, 2], [34.6, 60.8, 2], [39.8, 77.1, 2], [78.2, 114.4, 6], [121.3, 60.4, 2], [306.1, 435.9, 16], [425.0, 602.0, 2], [560.9, 794.4, 2]], "BEB_cross_section_Å²": {"8 eV": 0.624, "10 eV": 1.4, "12 eV": 2.33, "15 eV": 3.96, "20 eV": 7.83, "30 eV": 14.6, "50 eV": 20.9, "70 eV": 22.8, "100 eV": 22.8, "200 eV": 19.1, "500 eV": 11.9, "1000 eV": 7.36}, "its_peak": {"eV": 84, "Å²": 23.0}, "BEB_rate_coefficient_for_Maxwellian_electrons_m³_per_s": {"kT = 2 eV": {"value": 1.8e-15, "with_the_methods'_highest_and_lowest_ionisation_energies": [1.1e-15, 1.8e-15]}, "kT = 3 eV": {"value": 7.9e-15, "with_the_methods'_highest_and_lowest_ionisation_energies": [5.9e-15, 7.9e-15]}, "kT = 5 eV": {"value": 3.5e-14, "with_the_methods'_highest_and_lowest_ionisation_energies": [3e-14, 3.5e-14]}, "kT = 10 eV": {"value": 1.6e-13, "with_the_methods'_highest_and_lowest_ionisation_energies": [1.5e-13, 1.6e-13]}}, "on_G₀W₀'s_levels": {"G₀W₀_levels_[binding_eV,kinetic_eV,electrons,make-up]": [[5.9, 114.1, 2, "49% C 2p, 42% Co 3d"], [6.3, 180.8, 2, "86% Co 3d"], [6.9, 180.2, 2, "86% Co 3d"], [8.3, 142.8, 2, "62% Co 3d, 27% C 2p"], [8.4, 86.5, 2, "63% C 2p, 32% Co 3d"], [8.8, 88.7, 2, "60% C 2p, 37% Co 3d"], [12.6, 40.3, 6, "73% C 2p"], [13.2, 38.0, 4, "58% C 2p"], [13.2, 41.9, 2, "48% N 2p, 37% C 2p"], [13.5, 39.4, 2, "65% C 2p, 25% H 1s"], [14.2, 62.3, 2, "29% O 2p, 26% C 2p"], [14.4, 54.6, 4, "56% O 2p, 32% C 2p"], [15.8, 51.3, 2, "38% N 2p, 27% C 2p"], [16.5, 27.9, 4, "62% C 2p, 26% H 1s"], [17.1, 28.6, 2, "54% C 2p, 29% H 1s"], [17.5, 36.9, 2, "48% C 2p, 25% C 2s"], [17.5, 42.4, 2, "41% C 2p, 24% C 2s"], [17.9, 52.7, 4, "29% C 2p, 20% C 2s"], [22.0, 42.7, 4, "56% C 2s, 30% C 2p"], [25.4, 39.5, 2, "48% C 2s, 24% H 1s"], [26.5, 39.1, 2, "62% C 2s, 25% C 2p"], [29.4, 61.8, 2, "44% N 2s, 28% C 2s"], [33.3, 78.2, 2, "58% O 2s"], [66.1, 114.3, 2, "100% Co 3p", "DFT's"], [67.7, 114.2, 4, "99% Co 3p", "DFT's"], [105.2, 60.2, 2, "96% Co 3s", "DFT's"], [280.2, 435.4, 16, "99% C 1s", "DFT's"], [393.5, 601.3, 2, "99% N 1s", "DFT's"], [523.9, 793.7, 2, "100% O 1s", "DFT's"]], "BEB_cross_section_Å²": {"8 eV": 0.593, "10 eV": 1.62, "12 eV": 2.68, "15 eV": 5.0, "20 eV": 10.1, "30 eV": 18.0, "50 eV": 25.1, "70 eV": 27.0, "100 eV": 27.0, "200 eV": 22.6, "500 eV": 14.0, "1000 eV": 8.7}, "its_peak": {"eV": 83, "Å²": 27.3}, "BEB_rate_coefficient_for_Maxwellian_electrons_m³_per_s": {"kT = 2 eV": 1.9e-15, "kT = 3 eV": 9.2e-15, "kT = 5 eV": 4.3e-14, "kT = 10 eV": 1.9e-13}, "agreement": "Its first level, at 5.94 eV, is 4% above ωB97M-V's vertical ionisation energy. Its peak is 18% above that on Hartree–Fock's levels, and its rate at kT = 3 eV is 17% above theirs."}, "in_ωB97M-V": {"dipole_moment_D": 5.98, "mean_polarisability_Å³": 19.7}, "atoms_in_ωB97X-D3(BJ)_Å": "Co 0.000 0.000 0.000; C -0.084 -1.338 1.632; C -1.393 -1.214 1.031; C -1.308 -1.641 -0.308; C 0.069 -1.968 -0.559; C 0.806 -1.849 0.666; H 0.164 -1.080 2.661; H -2.288 -0.848 1.534; H -2.117 -1.670 -1.036; H 0.471 -2.322 -1.508; H 1.865 -2.063 0.804; C 0.680 0.698 -1.442; O 1.130 1.135 -2.407; C -0.480 3.903 2.123; C -0.323 2.626 1.429; N -0.197 1.628 0.879; H -0.521 4.721 1.390; H -1.412 3.900 2.707; H 0.369 4.072 2.802", "notes_on_the_results": {"doubts": ["The double hybrid lies 0.72 eV outside the other functionals' range for the vertical ionisation energy. Either side may be wrong, as where one determinant describes a species badly.", "The triplet of CoCp(CO)(NCMe) lies too close to its singlet to be sure of its spin.", "In the reference determinant of B2GP-PLYP-D3(BJ), CoCp(CO)(NCMe)⁺ at the neutral's structure is a mixture of spins (⟨S²⟩ is 0.91, against 0.75 for a pure doublet), which makes B2GP-PLYP-D3(BJ) less sure."]}, "run_times": ["ωB97X-D3(BJ) relaxations of a neutral species, with its vibrations, and its single points in four functionals and with spin–orbit coupling, and its ions at that structure, its Hartree–Fock orbitals and its dipole in small fields, in PySCF (19 atoms): 1,879 s on 16 vCPUs (Intel Xeon).", "ωB97X-D3(BJ) single points of a neutral and its cation, with the neutral's Hartree–Fock orbitals and G0W0 levels, in PySCF (19 atoms): 194 s on 16 vCPUs (AMD EPYC)."]}